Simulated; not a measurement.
{"formula": "CrGeAsO", "space_group": "Pmc2_1", "property": "band gap", "method": {"name": "HSE06, without phonons or spin–orbit coupling", "program": "dft", "known_error": "In our tests HSE06 left no gap in two magnets that are measured to have one of about 1 eV or more."}, "notes": ["The calculation keeps the crystal's symmetry, so it could miss a gap that needs orbitals or charges to order, or atoms to pair.", "The remaining notes are on the crystal's structure and ground state.", "r²SCAN can give a metal moments that are too large, or that the real one lacks, and can choose the wrong order."], "caution": "The crystal's structure or ground state is in some doubt; see the notes after the results.", "structure": {"cell": {"a": 5, "b": 5.233, "c": 5.09}, "sites": [["Cr", "2a", 0, 0.2872, 0], ["Ge", "2b", 0.5, 0.3013, 0.4148], ["As", "2a", 0, 0.2092, 0.5017], ["O", "2b", 0.5, 0.3627, 0.0495]], "relaxed_in": "r²SCAN", "starting_structure": "a calculated one from the Open Quantum Materials Database"}, "values": {"band_gap_eV": 0.0}, "ground_state": {"method": "r²SCAN", "program": "dft", "energy_above_hull_meV_per_atom": 536, "band_gap_eV": 0.0, "magnetic_order": "antiferromagnetic"}, "notes_on_the_results": {"notes": ["The remaining notes are on the crystal's structure and ground state.", "The crystal's relaxation moved far from the starting structure.", "Another structure of this formula, one from OQMD in space group P4/nmm, lies 90 meV per atom below the crystal."]}, "run_times": {"this_property": ["HSE06 single point with band energies (16 atoms, 64 k-points, bands at 6 k-points, spin-polarised): 14 min on 16 vCPUs (AMD EPYC).", "HSE06 single point with band energies (16 atoms, 64 k-points, bands at 6 k-points, spin-polarised): 6.0 min on 32 vCPUs (AMD EPYC).", "PBEsol+U single point, 2 runs (16 atoms, 8 k-points, spin-polarised): 12 to 16 s each on 4 vCPUs (AMD EPYC).", "PBEsol+U search for the lowest filling of the orbitals (16 atoms, 8 k-points, spin-polarised, light settings): 53 s on 4 vCPUs (AMD EPYC).", "Together these used 7.0 vCPU-hours."]}}